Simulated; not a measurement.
{"formula": "Ti6Mo5Ni", "space_group": "Cmmm", "property": "electric field gradients and quadrupole couplings", "method": {"name": "r²SCAN", "program": "our DFT code", "known_error": "In our tests on 74 crystals, 83 quadrupole couplings of various elements lay typically 10% from the measured ones, and within 25% four times in five, though small ones can be far off."}, "notes": ["The gradients are for atoms at rest. Vzz is the tensor's principal value of largest size. A coupling is the size of eQVzz/h, for the isotope's tabulated quadrupole moment Q (Stone, IAEA, INDC(NDS)-0833, 2021). A site's number counts its element's sites in the structure's order.", "The gradient at Ni is less sure than the known error says. In our repeats of gradients over 0.3 × 10²¹ V/m² that passed our other checks, our DFT code's and VASP's sizes differed by over a quarter at 17 of 48 sites of Ni and 12 of 44 of Ir, against 4% of all others."], "caution": "Some of these results are doubtful; see the notes after them.", "values": {"sites": {"Ti1": {"Vzz_1e21_V_per_m2": -0.19, "asymmetry": 0.45, "Vzz_axis": "along b", "isotope": "49Ti", "quadrupole_coupling_size_MHz": 1.11, "highest_NQR_line_MHz": 0.232}, "Ti2": {"Vzz_1e21_V_per_m2": 0.29, "asymmetry": 0.23, "Vzz_axis": "towards a neighbouring Ni", "isotope": "49Ti", "quadrupole_coupling_size_MHz": 1.71, "highest_NQR_line_MHz": 0.365}, "Mo1": {"Vzz_1e21_V_per_m2": 5.73, "asymmetry": 0.27, "isotope": "95Mo", "quadrupole_coupling_size_MHz": 3.05, "highest_NQR_line_MHz": 0.901}, "Mo2": {"Vzz_1e21_V_per_m2": -1.02, "asymmetry": 0.74, "isotope": "95Mo", "quadrupole_coupling_size_MHz": 0.543, "highest_NQR_line_MHz": 0.15}, "Mo3": {"Vzz_1e21_V_per_m2": -2.55, "asymmetry": 0.46, "isotope": "95Mo", "quadrupole_coupling_size_MHz": 1.35, "highest_NQR_line_MHz": 0.391}, "Ni": {"Vzz_1e21_V_per_m2": 0.63, "asymmetry": 0.0, "isotope": "61Ni", "quadrupole_coupling_size_MHz": 2.46, "highest_NQR_line_MHz": 1.23}}}, "structure": {"cell": {"a": 4.43, "b": 13.217, "c": 6.255}, "sites": [["Ti", "4k", 0, 0, 0.2514], ["Ti", "8n", 0, 0.3336, 0.2546], ["Mo", "2b", 0.5, 0, 0], ["Mo", "4i", 0, 0.1659, 0], ["Mo", "4j", 0, 0.1642, 0.5], ["Ni", "2c", 0.5, 0, 0.5]], "relaxed_in": "r²SCAN", "starting_structure": "a calculated one from the Alexandria database"}, "ground_state": {"method": "r²SCAN", "program": "our DFT code", "energy_above_hull_meV_per_atom": 70, "magnetic_order": "none"}, "notes_on_the_results": {"notes": ["At Ti1, a coarser mesh of k-points changes the gradient by 17%.", "At Ti2, a coarser mesh of k-points changes the gradient by 13%.", "At Mo1, Mo2, Mo3 and Ni, a coarser mesh of k-points may change the gradient by up to a quarter, or by 0.04 × 10²¹ V/m² where it is small."]}, "run_times": {"this_property": ["Our DFT code, r²SCAN single point with electric field gradients (12 atoms, 1,050 k-points): 19 s on 16 vCPUs (AMD EPYC).", "Our DFT code, r²SCAN single point with electric field gradients (12 atoms, 480 k-points): 42 s on 4 vCPUs (AMD EPYC).", "Together these used 7.9 vCPU-minutes."]}}